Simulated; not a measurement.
{"film": "RuSi", "face": "CsCl-type RuSi(110)", "precursor": "RuH2(PF3)4", "co_reactants": ["SiHCl3", "H2"], "about": "A calculated cycle of thermal atomic layer deposition (ALD), in growth on one face of the film itself, so it says nothing of nucleation on another material. Its values are calculated, and use a measurement only where they say so. The precursor and the process may never have been tried, and volatility wasn't calculated. * marks an adsorbed species, (g) a gas and (s) a solid. Formulas show which atoms are joined, and no multiple bonds.", "caveat": "In rev-vdW-DF2's tests of this slab with Cl, CO and an adatom, a finer k-mesh than the energies' moved an energy of adsorption by up to 0.03 eV (1.5%), a wider cell (where the site was the same) by 0.02 eV (1.1%), and more held layers by 0.04 eV (2.2%), where the percentages are of those energies' mean size. The film is taken to be this form of the crystal, though it may grow in another, or be amorphous.", "series": ["Thermal ALD on CsCl-type RuSi(110) with SiHCl3 and then H2, in which the metal's precursor changes", "Thermal ALD on CsCl-type RuSi(110) from RuH2(PF3)4, in which the co-reactant changes", "Thermal ALD from RuH2(PF3)4 and SiHCl3 and then H2, in which the film or its face changes"], "conditions": "RuH2(PF3)4 at 10 Pa for 2 s, then SiHCl3 at 100 Pa for 10 s, then H2 at 100 Pa for 10 s, each followed by 5 s in vacuum.", "method": {"slab": "The slab was cut from the crystal at rev-vdW-DF2's lattice (a = 2.931 Å), and is 6.3 Å thick, with its lowest 50% of atoms held and Ru and Si outermost. In rev-vdW-DF2 it had the lowest surface energy of 8 endings of 5 low-index faces that aren't polar, each in its smallest cell, at chemical potentials midway between those of the film's equilibria with its two neighbouring solids.", "dft": "Plane-wave PAW DFT in our DFT code. Each adsorbed fragment and each step was calculated alone on a slab about 11 to 14 Å wide. Learned potentials proposed poses and paths, and rev-vdW-DF2 gave the structures and the adsorbates' harmonic vibrations. r²SCAN+rVV10, optB88-vdW and RPBE are single points on those. optB88-vdW is close kin to rev-vdW-DF2, so their agreement shows little. RPBE has no dispersion, and can leave a molecule unbound on those structures, which acts as a false barrier to its landing, so its kinetics means little for bulky precursors.", "network": "The steps were listed by rule: the loss of each ligand, the scissions of small fragments, chosen transfers of H and of ligands, and the ways to volatile products. A step outside that list may be faster. A metal complex or silane that any of our cycles doses is taken only in the pose in which it lands, even where a step makes it on the face. Some have a form that is lower by 0.2 to about 2 eV, so such a step can be far too slow.", "rates": "Harmonic transition-state theory, on the adsorbates' own modes less a saddle's lowest, with those under 50 cm⁻¹ raised to that, and ideal gases with their full entropy. There's no tunnelling, and equivalent paths count once. Diffusion and a molecule's landing in its adsorbed state are assumed to have no barrier. An atom joins or leaves a solid, with no barrier, as a bare adatom. On a flat face a lone one usually lies well above the solid, so the last ligand may leave more easily at a real step or island. A metal atom can also do so with one of the face's O, as at a kink, and in a further run with one halogen. Either can give etching, which may or may not be real. Where DFT's layers of a compound film's own elements, or of Al or Zn, gather into islands, atoms also pass straight between those and the solids, which can speed etching as well as growth, though a step's values are a lone adatom's. Other atoms first have to leave theirs.", "simulation": "Our own mean-field rate equations, with 15 sites a nm² and nothing fitted to measurements, ran from the clean face for up to 100 cycles. Residues can go on building up for thousands, so even a growth that isn't marked as still changing may later fall, or stop. By-products never return, one with a metal, Si or B but no C or H leaves no faster than its vapour pressure in that functional allows (where it isn't also a reactant, and the calculated solids and 100 Pa of O2 can make it up; RPBE's is often many powers of ten above the others', and can give false etching), and the face keeps its structure. In a cycle, residues stay on top and block the face, and a solid that their chemical potentials favour is only noted. The precursor was also run by itself, on the steps that all its cycles on this face share, and once more with its metal's carbides, nitrides, oxides and phosphides free to grow and one atomic layer of the film within reach. Any carbon of its own can also become graphite, with no barrier, in a third such run, and in no other. In those three its own O, and its N except on a nitride, are crowded as its other fragments are. No other solid has a surface of its own, so the model can miss the growth of an oxide that ends a real window. The cycles ended sooner only where they repeated exactly, or were very slow to integrate. Any others are marked as still changing if their deposit varied by over 5% plus 0.005 atoms a nm² in the last 30, unless they swing. A swing's mean can depend on the time steps. The metal and each calculated compound of the film's two elements can grow, with no barrier to nucleation or to mixing, though a bare metal atom reaches a compound only through its pure solid, and one atomic layer of the earlier film can react in each cycle, or in the whole of a reactant's run by itself. Many windows rest on that depth. Si or B that nothing takes up stays adsorbed, so its dose limits itself by assumption. Bare foreign adatoms that are under 1e-20 a site name no solid, unless the face also holds islands of them, or bare carbon chains. A gas whose solids weren't calculated is assumed to have another halide's vapour pressure: RuCl3 takes RuI3's and RuF3 takes RhF3's. In rev-vdW-DF2 at 300 °C, 37 pairs of one metal's like chlorides, bromides and iodides, of which at least one was under 100 Pa, differed by a mean 0.8 powers of ten (6% of the free energy of vaporisation), and Mo's and Rh's fluorides by up to 4.", "crowding": "A fragment's binding weakens as in DFT's layers of it, or of one with the same two or more atoms other than H, and steeply beyond the densest, which a small cell can make too sharp for a large ligand. Any other, and NH3, is raised by the layer's spreading pressure times its van der Waals footprint, and if it's volatile by at most its binding. Any attraction in DFT's layers is left out, unless single atoms gather into islands. A gas with a calculated vapour pressure counts as volatile above 1e-4 Pa, a sharp switch that can itself start or stop the growth. Only this cycle's own layers lend their curves, so another cycle on this face may crowd the same fragment differently. A molecule that may lie on top of the layer takes almost no room, so one that evaporates slowly can pile up past a layer. A metal complex's saddle is raised as its reactants are, and any other by the mean of its two sides. There are no hydrogen bonds between unlike species, so NH3 and H2O are hindered too much. In 5678 of our rev-vdW-DF2 calculations of a fragment or a saddle in a layer of another, made after this rule was chosen, the mean rise was 0.52 eV, and 0.80 eV by this rule, whose mean error was 0.50 eV (77% of the rises' mean size). 40% of those layers were of O, CO, Cl or F, and 75% on pure metals. A full layer can jam, since a step's products need their whole size in it, which can give a false lack of growth. Growth can be very sensitive to those sizes: making one residue 7% smaller cut one cycle's a hundredfold, and giving fragments that differ only in H their own sizes, in place of one, moved some onsets by over 200 K, in several functionals alike. The model also assumes that H crowds only H, that bare metal atoms crowd only each other, that a co-reactant's own O, N, halogen, Si, B, Al or Zn species crowd only each other (but for O beside a halide or oxide precursor), and that all the rest crowd each other. In DFT's layers those groups do crowd each other. The assumption stands in for a real layer's defects and for reactions on top of it, so the groups' amounts can add up to more than a real face holds. One further run has a single group."}, "checks_against_measurements": ["This model missed our pass mark against published processes (70% of each outcome right, and temperatures within 50 K, better than guessing their median and 75% in order). So did an earlier version, whose cases guided its changes. It ran at its own doses, on flat faces, and is fitted to no case, but wasn't built blind to any. Growth counted, self-limited or not, at any temperature that the paper tried, unless one foreign solid stayed favoured. The figures are rev-vdW-DF2's. Its new cases are too few for a pass. Of 6 processes that grew the metal, it grew it in 3, but all of those are just old cases with one more dose. In 6 that grew an oxide or a nitride, it grew no metal, but nothing else either. For 7 precursors, its temperatures of decomposition were a mean 219 K from the published ones (42% of the absolute temperature; +162 K with its sign), or 120 K (23%; +40 K) if their carbon can become graphite, against 85 K for guessing their median. Many of the published ones are only upper bounds, and one is disputed. On the old cases, which are no test of the changes, it grew the metal in 19 of the 24 that did (RPBE in 4, and rev-vdW-DF2 in 2 if every adsorbate crowds every other), and wrongly in 3 of the 11 that didn't. It was off by 78 K (16%; +58 K) in 18 lowest reported temperatures of growth, against 47 K for guessing, and by 267 K (50%; +255 K) in 8 of decomposition, or 126 K (24%; +37 K) with graphite, against 86 K. Temperatures outside 50 to 650 °C count as those ends, and without graphite 9 of the 15 precursors didn't decompose below 650 °C. Most of the processes that grew the metal burn the ligands of Ru, Rh or Ir, and none confirms the model's growth from a chloride, or of a silicide or an aluminide.", "Against the tabulated enthalpies of 26 whole reactions of 12 precursors (halides, carbonyls and RuO₄), for each molecule of precursor, the mean absolute error was 1.57 eV (47% of the mean size) in rev-vdW-DF2, 1.59 (47%) in r²SCAN+rVV10, 1.94 (57%) in optB88-vdW and 1.76 (52%) in RPBE. Every one was too far uphill in every method, so the methods' spread doesn't show this error. VASP repeated three of them in all but RPBE, and was a further 0.05 to 0.36 eV uphill (2% to 13% of the error). In rev-vdW-DF2, 93 differences between them of over 0.3 eV (5.1 on average) were 15% off, and 95% had the right sign. So rev-vdW-DF2 missed our pass mark (0.5 eV and 15%). For 3 that burn two precursors' ligands, the mean absolute error was 5.53 eV (8.9% of the mean size) in rev-vdW-DF2, 4.46 (7.1%) in r²SCAN+rVV10, 5.67 (9.1%) in optB88-vdW and 4.88 (7.8%) in RPBE. So rev-vdW-DF2 missed our pass mark (the same).", "Against 15 barriers of small molecules on Ru, Rh, Ir and NiAl, derived from measurements (three are those of functionals that match molecular beams, one of them RPBE), the mean absolute error was 0.41 eV (46% of the mean size) in rev-vdW-DF2, 0.50 (55%) in r²SCAN+rVV10, 0.35 (39%) in optB88-vdW and 0.16 (18%) in RPBE. On average rev-vdW-DF2 put the 7 from the gas 0.56 eV (77%) too low, the 5 splittings on the surface 0.29 eV (31%) too low and the 3 recombinations 0.28 eV (22%) too high. In rev-vdW-DF2, 29 differences between them of over 0.2 eV (0.87 on average) were 58% off, and 86% had the right sign. So rev-vdW-DF2 missed our pass mark (0.2 eV and 25%, with differences under 50% off and 85% right in sign). RPBE met it. Trends between faces are barely tested. No measured case had a halogen, a precursor or a large ligand, or was on Mo or a silicide.", "Against 9 binding energies of H, O and small molecules on Ru, Rh and Ir, derived from measurements, the mean absolute error was 0.33 eV (29% of the mean size) in rev-vdW-DF2, 0.49 (43%) in r²SCAN+rVV10, 0.33 (29%) in optB88-vdW and 0.29 (25%) in RPBE. In rev-vdW-DF2, all of them were too strong. RPBE's error is mostly that of NH₃ and two alkanes, which it binds too weakly or not at all. In rev-vdW-DF2, 7 differences between them of over 0.2 eV (0.61 on average) were 25% off, and 100% had the right sign. So rev-vdW-DF2 missed our pass mark (0.2 eV and 25%, with differences under 50% off and 85% right in sign). Trends between faces are barely tested. No measured case had a halogen, a precursor or a large ligand, or was on Mo or a compound."], "this_network": {"fragments": 67, "steps": {"with a saddle": 81, "with no saddle on their lowest proposed path": 3, "with an estimated top": 6, "dropped, since a fragment of theirs falls apart by itself": 2}, "layers": 11}, "how_steps_are_given": "Each functional's list is the reaction energy and the barrier (electronic, in eV), and log10 of the rate constant per second at 200, 300 and 400 °C. All are for the bare face, and count from reactants that lie apart, so crowding changes them. A rate is the constant times each reactant's coverage, and a landing's is for one site at its dose's pressure. The bonds and the prefactor are rev-vdW-DF2's, and the prefactor goes with the electronic barrier at 300 °C. The lists of fastest steps rank only scissions, chosen transfers and desorption, and not additions or most other reverse steps, which may be faster.", "cycle": {"simulation": "rev-vdW-DF2's at 125 °C", "outcome": "self-limited growth", "its last cycle's balance for each Ru atom, to two figures, without traces but with side reactions, which an endless supply of gas can make huge": "RuH2(PF3)4(g) + 1.4 SiHCl3(g) + 0.3 H2(g) → 0.28 Ru2Si3(s) + 0.45 RuSi(s) + 4 PF3(g) + 0.098 SiCl2(g) + 4 HCl(g)", "route": "One closed route along that cycle's net flows, for one unit of Ru2Si3. Others run beside it, so its net reaction needn't be the balance.", "net": {"reaction": "2 RuH2(PF3)4(g) + 3 SiHCl3(g) + H2(g) → Ru2Si3(s) + 8 PF3(g) + 9 HCl(g)", "electronic energy, and free energy at 200, 300 and 400 °C with each gas at 1 bar, in eV": {"rev-vdW-DF2": [7.9, -0.46, -2.07, -3.65], "r²SCAN+rVV10": [10.31, 1.94, 0.33, -1.25], "optB88-vdW": [8.58, 0.22, -1.39, -2.98], "RPBE": [6.76, -1.6, -3.21, -4.79]}, "agreement": "The functionals disagree on the sign at 300 °C, where they differ by up to 3.54 eV, or 202% of its mean size.", "by_other_methods": {"about": "Enthalpy at 298 K, partly from measurement. The gases and the solid's free atoms are in each method, in Gaussians, with rev-vdW-DF2's vibrations. The atoms condense by their elements' measured enthalpies of sublimation (CRC Handbook, 2000), and a compound forms from its elements in rev-vdW-DF2. It has no spin–orbit coupling, whose lowering of a heavy atom would put deposition further downhill. No rate or simulation uses it. Against the tabulated enthalpies of 12 reductions of gaseous halides and oxides by H₂, the mean absolute error was 0.46 eV (20% of the mean size) in ωB97M-V, 0.55 (23%) in ωB97M(2) and 0.35 (15%) in CCSD(T). So ωB97M-V missed our pass mark (0.5 eV and 15%). On the 26 reactions by which the slabs' methods were checked, the mean absolute error was 0.72 eV (21% of the mean size) in ωB97M-V, 0.85 (25%) in ωB97M(2) and 0.32 (9.4%) in CCSD(T). On the 3 that burn ligands, the mean absolute error was 1.68 eV (2.7% of the mean size) in ωB97M-V, 1.68 (2.7%) in ωB97M(2) and 0.32 (2.1%) in CCSD(T) (on the 1 that gave a value). No scored case had Rh or Ir.", "enthalpy_at_25_°C_eV": {"CCSD(T)": 7.93, "ωB97M-V": 7.68, "ωB97M(2)": 8.72}}}, "doses": [{"dose": "RuH2(PF3)4", "sum": "2 RuH2(PF3)4(g) → 2 Ru(PF3)2* + 4 PF3(g) + 2 H2(g)", "steps": [{"step": "RuH2(PF3)4(g) → RuH2(PF3)4*", "times": "2", "rev-vdW-DF2": [-0.84, 0.0, 3.6, 3.5, 3.5], "r²SCAN+rVV10": [-1.14, 0.0, 3.6, 3.5, 3.5], "optB88-vdW": [-0.97, 0.0, 3.6, 3.5, 3.5], "RPBE": [0.96, 0.96, -12.5, -10.6, -9.2]}, {"step": "RuH2(PF3)4* → RuH2(PF3)3* + PF3*", "times": "2", "rev-vdW-DF2": [-2.18, 0.16, 11.4, 11.7, 11.9], "r²SCAN+rVV10": [-2.22, 0.23, 10.7, 11.1, 11.4], "optB88-vdW": [-2.11, 0.16, 11.4, 11.7, 11.9], "RPBE": [-2.24, 0.25, 10.4, 10.9, 11.2], "bonds_at_the_saddle": "Ru–P 2.96 Å", "log10_prefactor": 13.1}, {"step": "RuH2(PF3)3* → RuH(PF3)3* + H*", "times": "2", "rev-vdW-DF2": [-0.28, 0.36, 9.7, 10.3, 10.8], "r²SCAN+rVV10": [-0.41, 0.3, 10.3, 10.8, 11.2], "optB88-vdW": [-0.23, 0.41, 9.1, 9.9, 10.4], "RPBE": [-0.09, 0.48, 8.3, 9.2, 9.8], "bonds_at_the_saddle": "Ru–H 2.24 Å", "log10_prefactor": 13.4}, {"step": "RuH(PF3)3* → RuH(PF3)2* + PF3*", "times": "2", "rev-vdW-DF2": [-0.08, 0.85, 3.4, 5.0, 6.1], "r²SCAN+rVV10": [-0.06, 0.99, 1.9, 3.7, 5.0], "optB88-vdW": [-0.04, 0.82, 3.7, 5.3, 6.3], "RPBE": [-0.16, 0.93, 2.6, 4.3, 5.5], "bonds_at_the_saddle": "Ru–P 2.47 Å", "log10_prefactor": 12.5}, {"step": "RuH(PF3)2* → Ru(PF3)2* + H*", "times": "2", "rev-vdW-DF2": [0.27, 0.59, 7.4, 8.4, 9.2], "r²SCAN+rVV10": [0.31, 0.66, 6.6, 7.8, 8.6], "optB88-vdW": [0.25, 7.2, 8.3, 9.0], "RPBE": [0.31, 0.62, 7.1, 8.2, 8.9], "bonds_at_the_saddle": "Ru–H 2.87 Å", "log10_prefactor": 13.6}, {"step": "PF3* → PF3(g)", "times": "4", "rev-vdW-DF2": [1.55, 1.55, 1.0, 3.7, 5.5], "r²SCAN+rVV10": [1.89, 1.89, -2.5, 0.8, 3.1], "optB88-vdW": [1.53, 1.53, 1.3, 3.9, 5.7], "RPBE": [0.98, 0.98, 7.2, 8.8, 9.9], "log10_prefactor": 17.4}, {"step": "2 H* → H2*", "times": "2", "rev-vdW-DF2": [0.1, 0.2, 10.9, 11.2, 11.5], "r²SCAN+rVV10": [0.07, 0.17, 11.2, 11.5, 11.7], "optB88-vdW": [0.12, 0.24, 10.4, 10.8, 11.2], "RPBE": [0.05, 0.16, 11.3, 11.6, 11.8], "bonds_at_the_saddle": "H–H 1.32 Å", "log10_prefactor": 12.9}, {"step": "H2* → H2(g)", "times": "2", "rev-vdW-DF2": [0.35, 0.35, 11.5, 12.1, 12.4], "r²SCAN+rVV10": [0.48, 0.48, 10.1, 10.9, 11.4], "optB88-vdW": [0.26, 0.26, 12.5, 12.8, 13.1], "RPBE": [0.13, 0.13, 13.0, 13.1, 13.1], "log10_prefactor": 15.1}]}, {"dose": "SiHCl3", "sum": "3 SiHCl3(g) → 3 SiCl3* + 3/2 H2(g)", "steps": [{"step": "SiHCl3(g) → SiHCl3*", "times": "3", "rev-vdW-DF2": [-0.39, 0.0, 4.8, 4.8, 4.6], "r²SCAN+rVV10": [-0.52, 0.0, 4.8, 4.8, 4.8], "optB88-vdW": [-0.43, 0.0, 4.8, 4.8, 4.8], "RPBE": [0.53, 0.53, -4.4, -3.2, -2.3]}, {"step": "SiHCl3* → SiCl3* + H*, with no saddle by assumption", "times": "3", "note": "Many starts of SiHCl3* fell apart as they relaxed on the learned potential PET-MAD, so the simulation lets it split and rejoin with no saddle, beside any path that has one. DFT didn't test that.", "reaction_energy_eV": {"rev-vdW-DF2": -1.3, "r²SCAN+rVV10": -1.28, "optB88-vdW": -1.22, "RPBE": -1.13}}, {"step": "2 H* → H2*", "times": "3/2", "values": "as above"}, {"step": "H2* → H2(g)", "times": "3/2", "values": "as above"}]}, {"dose": "H2", "sum": "2 Ru(PF3)2* + 3 SiCl3* + 9/2 H2(g) → Ru2Si3(s) + 4 PF3(g) + 9 HCl(g)", "steps": [{"step": "SiCl3* → SiCl2* + Cl*", "times": "3", "rev-vdW-DF2": [0.38, 0.8, 4.7, 6.2, 7.2], "r²SCAN+rVV10": [0.47, 0.9, 3.7, 5.3, 6.5], "optB88-vdW": [0.44, 0.8, 4.7, 6.2, 7.3], "RPBE": [0.43, 0.81, 4.7, 6.2, 7.2], "bonds_at_the_saddle": "Si–Cl 4.38 Å", "log10_prefactor": 13.2}, {"step": "SiCl2* → SiCl* + Cl*", "times": "3", "rev-vdW-DF2": [0.42, 0.55, 6.7, 7.8, 8.5], "r²SCAN+rVV10": [0.42, 0.59, 6.4, 7.5, 8.2], "optB88-vdW": [0.49, 0.58, 6.4, 7.5, 8.2], "RPBE": [0.52, 0.65, 5.6, 6.9, 7.7], "bonds_at_the_saddle": "Si–Cl 2.58 Å", "log10_prefactor": 12.6}, {"step": "H2(g) → H2*", "times": "9/2", "rev-vdW-DF2": [-0.35, 0.0, 5.8, 5.7, 5.7], "r²SCAN+rVV10": [-0.48, 0.0, 5.8, 5.7, 5.7], "optB88-vdW": [-0.26, 0.0, 5.8, 5.7, 5.7], "RPBE": [-0.13, 0.0, 4.9, 4.8, 4.8]}, {"step": "H2* → 2 H*", "times": "9/2", "rev-vdW-DF2": [-0.1, 0.09, 12.7, 12.8, 12.8], "r²SCAN+rVV10": [-0.07, 0.09, 12.7, 12.8, 12.8], "optB88-vdW": [-0.12, 0.12, 12.4, 12.5, 12.6], "RPBE": [-0.05, 0.1, 12.6, 12.7, 12.8], "bonds_at_the_saddle": "H–H 1.32 Å", "log10_prefactor": 13.6}, {"step": "Ru(PF3)2* + H* → RuH(PF3)2*", "times": "2", "rev-vdW-DF2": [-0.27, 9.7, 10.2, 10.6], "r²SCAN+rVV10": [-0.31, 0.35, 9.4, 9.9, 10.4], "optB88-vdW": [-0.25, 0.35, 9.3, 9.9, 10.3], "RPBE": [-0.31, 0.31, 9.8, 10.3, 10.7], "bonds_at_the_saddle": "Ru–H 2.87 Å", "log10_prefactor": 13.0}, {"step": "RuH(PF3)2* → RuH(PF3)* + PF3*", "times": "2", "rev-vdW-DF2": [0.09, 0.99, 2.3, 4.1, 5.4], "r²SCAN+rVV10": [0.11, 1.15, 0.6, 2.7, 4.2], "optB88-vdW": [0.11, 0.97, 2.6, 4.4, 5.6], "RPBE": [0.09, 1.17, 0.4, 2.6, 4.1], "bonds_at_the_saddle": "Ru–P 2.47 Å", "log10_prefactor": 12.9}, {"step": "PF3* → PF3(g)", "times": "4", "values": "as above"}, {"step": "RuH(PF3)* + H* → RuH2(PF3)*", "times": "2", "rev-vdW-DF2": [-0.2, 0.31, 9.8, 10.3, 10.6], "r²SCAN+rVV10": [-0.23, 0.36, 9.3, 9.8, 10.3], "optB88-vdW": [-0.19, 0.33, 9.6, 10.1, 10.5], "RPBE": [-0.24, 0.34, 9.4, 10.0, 10.4], "bonds_at_the_saddle": "Ru–H 2.10 Å", "log10_prefactor": 13.0}, {"step": "RuH2(PF3)* → RuH2* + PF3*", "times": "2", "note": "Its lowest proposed path had no saddle. Any further barrier is the height of a pose on that path over the lowest one.", "rev-vdW-DF2": [0.16, 6.7, 8.0, 8.8], "r²SCAN+rVV10": [0.2, 0.63, 6.5, 7.8, 8.7], "optB88-vdW": [0.18, 0.6, 6.8, 8.1, 8.9], "RPBE": [0.29, 0.78, 4.9, 6.5, 7.6], "log10_prefactor": 13.3}, {"step": "RuH2* → RuH* + H*", "times": "2", "rev-vdW-DF2": [0.4, 0.51, 8.0, 8.9, 9.5], "r²SCAN+rVV10": [0.43, 0.55, 7.6, 8.6, 9.3], "optB88-vdW": [0.39, 0.51, 8.0, 8.9, 9.5], "RPBE": [0.38, 0.51, 7.9, 8.9, 9.5], "bonds_at_the_saddle": "Ru–H 2.45 Å", "log10_prefactor": 13.4}, {"step": "RuH* → Ru* + H*", "times": "2", "rev-vdW-DF2": [0.25, 0.46, 8.7, 9.4, 10.0], "r²SCAN+rVV10": [0.07, 0.35, 9.9, 10.5, 10.9], "optB88-vdW": [0.24, 0.47, 8.6, 9.4, 10.0], "RPBE": [0.23, 0.47, 8.6, 9.4, 9.9], "bonds_at_the_saddle": "Ru–H 2.03 Å", "log10_prefactor": 13.5}, {"step": "Ru* → Ru(s)", "times": "2", "reaction_energy_eV": {"rev-vdW-DF2": -1.86, "r²SCAN+rVV10": -1.65, "optB88-vdW": -1.77, "RPBE": -1.63}}, {"step": "SiCl* + H* → SiHCl*", "times": "3", "rev-vdW-DF2": [0.0, 9.9, 10.5, 10.9], "r²SCAN+rVV10": [0.04, 0.37, 9.4, 10.0, 10.5], "optB88-vdW": [-0.09, 0.35, 9.7, 10.3, 10.7], "RPBE": [-0.02, 0.35, 9.6, 10.2, 10.7], "bonds_at_the_saddle": "Si–H 3.38 Å", "log10_prefactor": 13.3}, {"step": "SiHCl* → SiH* + Cl*", "times": "3", "rev-vdW-DF2": [0.54, 0.55, 6.7, 7.7, 8.4], "r²SCAN+rVV10": [0.53, 0.57, 6.6, 7.6, 8.3], "optB88-vdW": [0.62, 0.62, 6.2, 7.3, 8.1], "RPBE": [0.76, 0.76, 4.7, 6.1, 7.0], "bonds_at_the_saddle": "Si–Cl 2.81 Å", "log10_prefactor": 12.6}, {"step": "SiH* → Si* + H*", "times": "3", "rev-vdW-DF2": [0.17, 0.42, 9.6, 10.3, 10.8], "r²SCAN+rVV10": [0.28, 0.58, 8.0, 9.0, 9.7], "optB88-vdW": [0.19, 0.46, 9.2, 9.9, 10.5], "RPBE": [0.26, 0.51, 8.6, 9.5, 10.1], "bonds_at_the_saddle": "Si–H 2.82 Å", "log10_prefactor": 14.0}, {"step": "2/3 Ru(s) + Si* → 1/3 Ru2Si3(s)", "times": "3", "reaction_energy_eV": {"rev-vdW-DF2": -1.12, "r²SCAN+rVV10": -1.31, "optB88-vdW": -1.09, "RPBE": -1.26}}, {"step": "Cl* + H* → HCl*", "times": "9", "rev-vdW-DF2": [0.74, 0.8, 4.9, 6.3, 7.3], "r²SCAN+rVV10": [0.75, 0.88, 4.0, 5.6, 6.6], "optB88-vdW": [0.72, 0.8, 4.8, 6.2, 7.2], "RPBE": [0.59, 0.74, 5.5, 6.8, 7.7], "bonds_at_the_saddle": "Cl–H 1.51 Å", "log10_prefactor": 13.3}, {"step": "HCl* → HCl(g)", "times": "9", "rev-vdW-DF2": [0.25, 0.25, 11.9, 12.2, 12.4], "r²SCAN+rVV10": [0.33, 0.33, 11.1, 11.6, 11.9], "optB88-vdW": [0.25, 0.25, 11.9, 12.2, 12.4], "RPBE": [-0.18, 0.0, 13.0, 13.1, 13.1], "log10_prefactor": 14.5}]}]}, "competing_reactions": {"fastest_steps_of_each_reactant_and_ligand": {"RuH2(PF3)4*": [{"step": "RuH2(PF3)4* → RuH2(PF3)3* + PF3*", "values": "as above"}, {"step": "RuH2(PF3)4* → RuH2(PF3)4(g)", "rev-vdW-DF2": [0.84, 0.84, 10.0, 11.5, 12.5], "r²SCAN+rVV10": [1.14, 1.14, 6.7, 8.8, 10.2], "optB88-vdW": [0.97, 0.97, 8.6, 10.3, 11.5], "RPBE": [-0.96, 0.0, 13.0, 13.1, 13.1], "log10_prefactor": 18.8}, {"step": "RuH2(PF3)4* → RuH(PF3)4* + H*", "rev-vdW-DF2": [-0.16, 0.25, 10.2, 10.6, 11.0], "r²SCAN+rVV10": [-0.18, 0.26, 10.0, 10.5, 10.9], "optB88-vdW": [-0.15, 0.28, 9.8, 10.4, 10.7], "RPBE": [-0.06, 0.34, 9.1, 9.8, 10.2], "bonds_at_the_saddle": "Ru–H 2.68 Å", "log10_prefactor": 12.8}], "SiHCl3*": [{"step": "SiHCl3* → SiHCl3(g)", "rev-vdW-DF2": [0.39, 0.39, 12.4, 13.0, 13.1], "r²SCAN+rVV10": [0.52, 0.52, 11.0, 11.8, 12.3], "optB88-vdW": [0.43, 0.43, 12.1, 12.7, 13.0], "RPBE": [-0.53, 0.0, 13.0, 13.1, 13.1], "log10_prefactor": 16.4}, {"step": "SiHCl3* → SiCl3* + H*", "note": "Its top isn't a converged saddle, but is held where a learned potential's was.", "rev-vdW-DF2": [-1.3, 0.03, 11.9, 11.9, 12.0], "r²SCAN+rVV10": [-1.28, 0.07, 11.5, 11.6, 11.7], "optB88-vdW": [-1.22, 0.0, 12.2, 12.2, 12.2], "RPBE": [-1.13, 0.0, 13.0, 13.1, 13.1], "log10_prefactor": 12.2}, {"step": "SiHCl3* → SiHCl2* + Cl*", "note": "Its top is the highest of several saddles.", "rev-vdW-DF2": [0.62, 5.7, 6.9, 7.7], "r²SCAN+rVV10": [-1.02, 0.69, 5.0, 6.3, 7.2], "optB88-vdW": [-0.92, 0.66, 5.3, 6.5, 7.4], "RPBE": [-0.87, 0.96, 2.1, 3.9, 5.1], "bonds_at_the_saddle": "Cl–Si 2.15 Å", "log10_prefactor": 12.3}], "H2*": [{"step": "H2* → 2 H*", "values": "as above"}, {"step": "H2* → H2(g)", "values": "as above"}], "PF3*": [{"step": "PF3* → PF3(g)", "values": "as above"}, {"step": "PF3* → PF2* + F*", "rev-vdW-DF2": [0.01, 1.15, 0.7, 2.8, 4.3], "r²SCAN+rVV10": [0.16, 1.37, -1.5, 1.0, 2.7], "optB88-vdW": [-0.08, 1.08, 1.5, 3.5, 4.9], "RPBE": [0.04, 1.24, -0.2, 2.1, 3.7], "log10_prefactor": 13.0}]}, "the_precursor_alone": {"about": "One dose and purge of the precursor on the clean face at 400 °C, in rev-vdW-DF2's simulation.", "gases_given_off_less_taken_up_per_nm2": {"PF3(g)": 390, "RuH2(PF3)4(g)": -99, "H2(g)": 98, "SiHF3(g)": 2.1, "SiF4(g)": 2.1, "SiF2(g)": 0.015}, "left_on_each_nm2": {"P*": 4.8}, "one_of_its_routes": "RuH2(PF3)4(g) → Ru(s) + 4 PF3(g) + H2(g)", "steps": [{"step": "RuH2(PF3)4(g) → RuH2(PF3)4*", "values": "as above"}, {"step": "RuH2(PF3)4* → RuH2(PF3)3* + PF3*", "values": "as above"}, {"step": "RuH2(PF3)3* → RuH(PF3)3* + H*", "values": "as above"}, {"step": "RuH(PF3)3* → Ru(PF3)3* + H*", "rev-vdW-DF2": [0.12, 3.3, 5.2, 6.5], "r²SCAN+rVV10": [0.11, 1.09, 3.0, 4.9, 6.3], "optB88-vdW": [0.12, 1.08, 3.1, 5.0, 6.4], "RPBE": [0.11, 1.0, 4.0, 5.7, 7.0], "bonds_at_the_saddle": "Ru–H 4.34 Å", "log10_prefactor": 14.5}, {"step": "Ru(PF3)3* → Ru(PF3)2* + PF3*", "rev-vdW-DF2": [0.07, 0.92, 2.8, 4.5, 5.7], "r²SCAN+rVV10": [0.14, 1.13, 0.6, 2.7, 4.1], "optB88-vdW": [0.09, 0.87, 3.3, 4.9, 6.1], "RPBE": [0.04, 1.04, 1.5, 3.4, 4.8], "bonds_at_the_saddle": "Ru–P 2.49 Å", "log10_prefactor": 12.6}, {"step": "Ru(PF3)2* → Ru(PF3)* + PF3*", "rev-vdW-DF2": [0.31, -0.7, 1.7, 3.3], "r²SCAN+rVV10": [0.34, 1.45, -2.7, 0.0, 1.9], "optB88-vdW": [0.34, 1.25, -0.4, 1.9, 3.5], "RPBE": [0.26, 1.26, -0.6, 1.8, 3.4], "bonds_at_the_saddle": "Ru–F 3.44 Å", "log10_prefactor": 12.8}, {"step": "Ru(PF3)* → Ru* + PF3*", "rev-vdW-DF2": [0.12, 1.0, 1.3, 3.2, 4.5], "r²SCAN+rVV10": [-0.06, 0.88, 2.6, 4.2, 5.4], "optB88-vdW": [0.14, 0.91, 2.2, 3.9, 5.1], "RPBE": [0.18, 1.32, -2.2, 0.3, 2.0], "bonds_at_the_saddle": "Ru–P 3.15 Å", "log10_prefactor": 11.9}, {"step": "PF3* → PF3(g)", "times": "4", "values": "as above"}, {"step": "2 H* → H2*", "values": "as above"}, {"step": "H2* → H2(g)", "values": "as above"}, {"step": "Ru* → Ru(s)", "values": "as above"}]}, "by_thermodynamics": {"about": "Each reactant's most favourable overall reaction by itself or with the film, whatever its rate, among the calculated solids and this network's gases, by rev-vdW-DF2's free energy at 300 °C.", "RuH2(PF3)4": {"reaction": "3 RuSi(s) + RuH2(PF3)4(g) → 4 RuP(s) + 3 SiF4(g) + H2(g)", "electronic energy, and free energy at 200, 300 and 400 °C with each gas at 1 bar, in eV": {"rev-vdW-DF2": [-8.79, -10.88, -11.28, -11.67], "r²SCAN+rVV10": [-8.93, -11.02, -11.42, -11.82], "optB88-vdW": [-9.21, -11.3, -11.7, -12.09], "RPBE": [-8.19, -10.28, -10.68, -11.07]}, "agreement": "The functionals agree on the sign at 300 °C, where they differ by up to 1.02 eV, or 9% of its mean size."}, "SiHCl3": {"reaction": "1/2 RuSi(s) + SiHCl3(g) → 1/4 Ru2Si3(s) + 3/4 SiCl4(g) + 1/2 H2(g)", "electronic energy, and free energy at 200, 300 and 400 °C with each gas at 1 bar, in eV": {"rev-vdW-DF2": [-0.15, -0.22, -0.23, -0.24], "r²SCAN+rVV10": [-0.12, -0.19, -0.2, -0.21], "optB88-vdW": [-0.15, -0.21, -0.22, -0.23], "RPBE": [-0.06, -0.13, -0.13, -0.14]}, "agreement": "The functionals agree on the sign at 300 °C, where they differ by up to 0.10 eV, or 51% of its mean size."}, "H2": "none"}, "decomposition_in_the_gas": {"method": "Single points in Gaussian bases in our DFT code, on PBE0-D3(BJ) structures, for the single steps that a search with the learned potential OrbMol-v2 found likeliest. Saddles have transition-state theory's rates, and bonds that break without one a ceiling, from rejoining at every collision. The rates are for 10 Pa of the vapour in 100 Pa of N2, and are forward ones alone, so less is lost where the products rejoin. Surfaces, chains and routes of several steps aren't counted, and can be far faster. Against 5 measured rates of silanes' and aluminium alkyls' eliminations at high pressure, the rates were off by a mean factor of 18.1 in ωB97M-V, 19.8 in PBE0-D3(BJ) and 86.0 in r²SCAN-D4. As free-energy barriers, in ωB97M-V, 8 differences between them of over 0.2 eV (0.68 on average) were 29% off, and 100% had the right sign. So ωB97M-V missed our pass mark (tenfold, with differences under 50% off and 85% right in sign). No transition metal's rate was checked, nor the slowing at low pressure. These rates aren't in the simulation.", "RuH2(PF3)4": {"fastest_at_400_°C": "RuH2(PF3)4 → RuH2(PF3)3 + PF3", "log10 of a ceiling on the calculated channels' forward rate per second at 200, 300 and 400 °C": {"ωB97M-V": [-0.7, 2.8, 5.2], "PBE0-D3(BJ)": [-0.5, 2.6, 4.9], "r²SCAN-D4": [-0.1, 2.9, 5.0], "ωB97M(2)": [-1.4, 1.9, 4.3], "CCSD(T)": [-1.1, 2.2, 4.7]}}, "SiHCl3": {"fastest_at_400_°C": "SiHCl3 → SiCl2 + HCl", "log10 of the calculated channels' forward rate per second at 200, 300 and 400 °C": {"ωB97M-V": [-18.0, -12.5, -8.6], "PBE0-D3(BJ)": [-16.2, -11.0, -7.4], "r²SCAN-D4": [-15.6, -10.5, -7.0], "ωB97M(2)": [-18.8, -13.1, -9.2], "CCSD(T)": [-18.4, -12.8, -8.9]}}, "H2": {"fastest_at_400_°C": "H2 → 2 H", "log10 of a ceiling on the calculated channels' forward rate per second at 200, 300 and 400 °C": {"ωB97M-V": [-39.8, -31.6, -25.8], "PBE0-D3(BJ)": [-38.0, -30.1, -24.5], "r²SCAN-D4": [-39.4, -31.3, -25.6], "ωB97M(2)": [-39.8, -31.6, -25.8], "CCSD(T)": [-40.2, -31.9, -26.1]}}}}, "simulated_growth": {"about": "Simulated every 25 °C. Growth is the metal's atoms a nm² in the last cycle, and counts from 0.15. It's unlimited, as in chemical vapour deposition, if it's over 30 or if a dose of the precursor by itself still deposits over a quarter as much after 200 to 1,900 s of it, on the shared steps, which lack any traps or routes that this cycle's add. That deposit may then still be changing, by tenfold or more. What one reactant deposits otherwise is named at about that share, and etching is a net loss of the metal. Such rates assume an endless supply of gas. Self-limited growth needn't be saturated, since the cycle may clear the residues that stop a reactant by itself. A window is where growth is self-limited, the metal's share of the deposit is within 9 at.% of the film's, the precursor doesn't go on depositing with its residues, and no foreign solid is named. One is named only if it's favoured at the end of every dose (in unlimited growth, of the precursor's), among the elements and the incomplete set of compounds, nearly all binary, that were calculated. The face also has to hold over one atom a nm² of each of its foreign elements, even if only in whole ligands, so a solid may be favoured within a window too. Of several, the one that gains most for each of its atoms is named, though another may be more stable. Wherever growth passed those tests as self-limited, up to five cycles were also run with the precursor's dose 100 times as long, and likewise with that of any co-reactant with Al or Zn. The precursor's part of a deposit is its metal, and that co-reactant's is all the rest. Unless that part was then under 4.5 atoms a nm², or under 7.5 times the usual growth, whole runs followed with the dose 10 and 100 times as long, and one that swings gives its mean. A rise from one length to the next is steep if each usual dose's length adds over 0.15 atoms a nm², and over a quarter of the usual growth. Growth doesn't count as self-limited where that part passes 45 atoms a nm² (80 for the precursor on a metal, with a co-reactant of Si or B, or with one of Al or Zn where the precursor alone deposits under 0.15) with or after a steep rise, even if it then levels off. Where the hundredfold dose gave under 45, but over 13.5 and over 22.5 times the usual growth, a dose 1,000 times as long was run too, which counts only if its own rise is steep. All those runs start from the clean face, which a longer dose can poison sooner, so a rise can be missed. The amounts are given up to 400 °C, and not for the further runs. All four functionals put every checked deposition from a halide, a carbonyl or RuO4 too far uphill, by about half of its enthalpy's mean size, so a lack of growth, or etching, may be false even where they agree.", "doubt": "Any metal from the precursor by itself grows at this compound face's rates, though it would soon cover the face, so such growth may be false. It counts as the film because the whole deposit is within 9 at.% of its composition. Growth counts as self-limited at 300 to 625 °C in rev-vdW-DF2; 500 to 600 °C in r²SCAN+rVV10; 275 to 400 °C in optB88-vdW, though it's unlimited at a lower temperature. Only thresholds tell the two apart, so it may still rise in step with the dose. In rev-vdW-DF2 at 275 to 350 °C a dose converts or removes nearly all of the main solid in the one layer within reach, so with a deeper reach it might go on.", "rev-vdW-DF2": {"outcomes": {"50 °C": "no growth of RuSi, with solid RuP favoured", "75 to 100 °C": "self-limited growth, off the film's composition, with solid RuP favoured", "125 °C": "self-limited growth", "150 °C": "self-limited growth, off the film's composition", "175 to 200 °C": "unlimited growth, off the film's composition", "225 °C": "unlimited growth, with solid RuP2 favoured", "250 °C": "unlimited growth, with solid RuP favoured", "275 °C": "unlimited growth, with solid RuP2 favoured; a dose converts or removes nearly all of the main solid within reach, so the amounts may depend on that assumed depth; the precursor by itself deposits more if its residues can form Ru2P", "300 to 350 °C": "self-limited growth; a dose converts or removes nearly all of the main solid within reach, so the amounts may depend on that assumed depth; the precursor by itself deposits more if its residues can form Ru2P", "375 to 425 °C": "self-limited growth; the precursor by itself deposits more if its residues can form Ru2P", "450 to 625 °C": "self-limited growth, with solid RuP favoured; the precursor by itself deposits more if its residues can form Ru2P", "650 °C": "growth, with solid RuP favoured; the deposit rises steeply with a longer dose of RuH2(PF3)4, to several layers; the precursor by itself deposits more if its residues can form Ru2P"}, "°C": [100, 200, 250, 300, 350, 400], "Ru in a cycle": [1.2, 3.0, 4.7], "Si in a cycle": [3.8, 5.3], "Ru from the precursor alone": [0, 0.11, 0.11], "the same if its residues can form solids": [0, 1.2, 4.0, 20], "atoms a nm² in a cycle with longer doses of RuH2(PF3)4": {"300 °C": {"times as long": [10, 100], "Ru": [23], "Si": [7.3, 7.5]}, "325 °C": {"times as long": [10, 100], "Ru": [28], "Si": [9.4, 18]}, "350 °C": {"times as long": [10, 100], "Ru": [3.0, 9.8, 34], "Si": [3.8, 12, 36]}, "375 °C": {"times as long": [10, 100], "Ru": [3.8, 12, 38], "Si": [4.6, 13, 40]}, "400 °C": {"times as long": [10, 100], "Ru": [4.7, 13, 42], "Si": [5.3, 14, 43]}}, "still_changing_in_the_last_cycle": "100 to 275 °C", "at_50_°C_where_the_cycles_give_no_growth": {"left_on_each_nm2": {"Ru(PF3)3*": 0.31, "SiCl2*": 0.085}}}, "r²SCAN+rVV10": {"outcomes": {"50 °C": "no growth of RuSi", "75 to 100 °C": "no growth of RuSi, with solid RuP favoured", "125 to 175 °C": "self-limited growth", "200 °C": "self-limited growth, off the film's composition", "225 to 300 °C": "unlimited growth, off the film's composition", "325 °C": "unlimited growth, with solid RuP favoured", "350 °C": "unlimited growth, with solid RuP favoured; a dose converts or removes nearly all of the main solid within reach, so the amounts may depend on that assumed depth; the precursor by itself deposits more if its residues can form Ru2P", "375 to 475 °C": "growth; the deposit rises steeply with a longer dose of RuH2(PF3)4, to several layers; the precursor by itself deposits more if its residues can form Ru2P", "500 to 550 °C": "self-limited growth; the precursor by itself deposits more if its residues can form Ru2P", "575 °C": "self-limited growth; a dose converts or removes nearly all of the main solid within reach, so the amounts may depend on that assumed depth; the precursor by itself deposits more if its residues can form Ru2P", "600 °C": "self-limited growth, with solid RuP favoured; a dose converts or removes nearly all of the main solid within reach, so the amounts may depend on that assumed depth; the precursor by itself deposits more if its residues can form Ru2P", "625 to 650 °C": "unlimited growth, with solid RuP favoured; a dose converts or removes nearly all of the main solid within reach, so the amounts may depend on that assumed depth; the precursor by itself deposits more if its residues can form Ru2P"}, "°C": [100, 200, 250, 300, 350, 400], "Ru in a cycle": [0.042, 0.92], "Si in a cycle": [0.021, 0.92], "Ru from the precursor alone": [0, 0, 0.91], "the same if its residues can form solids": [0, 0], "atoms a nm² in a cycle with longer doses of RuH2(PF3)4": {"375 °C": {"times as long": [10, 100], "Ru": [27, 85], "Si": [22, 22]}, "400 °C": {"times as long": [10, 100], "Ru": [33, 100], "Si": [35, 51]}}, "still_changing_in_the_last_cycle": "175 to 325 °C", "at_100_°C_where_the_cycles_give_no_growth": {"left_on_each_nm2": {"Ru(PF3)2*": 1.2, "Ru(PF3)3*": 0.98}}}, "optB88-vdW": {"outcomes": {"50 °C": "no growth of RuSi, with solid RuP2 favoured", "75 to 100 °C": "self-limited growth, off the film's composition, with solid RuP favoured", "125 °C": "self-limited growth, with solid RuP favoured", "150 to 200 °C": "unlimited growth, off the film's composition, with solid RuP2 favoured", "225 °C": "unlimited growth, with solid RuP2 favoured", "250 °C": "unlimited growth, with solid RuP favoured", "275 to 325 °C": "self-limited growth, off the film's composition, with solid RuP favoured", "350 to 400 °C": "self-limited growth, off the film's composition, with solid RuP favoured; the precursor by itself deposits more if its residues can form RuP", "425 to 650 °C": "growth, off the film's composition, with solid RuP favoured; the deposit rises steeply with a longer dose of RuH2(PF3)4, to several layers; the precursor by itself deposits more if its residues can form RuP"}, "°C": [100, 200, 250, 300, 350, 400], "Ru in a cycle": [0.68, 8.2, 13, 16], "Si in a cycle": [0.057, 3.8], "Ru from the precursor alone": [0], "the same if its residues can form solids": [0, 0.44, 13], "atoms a nm² in a cycle with longer doses of RuH2(PF3)4": {"275 °C": {"times as long": [10, 100], "Ru": [58], "Si": [3.3, 3.3, 3.3]}, "300 °C": {"times as long": [10, 100], "Ru": [8.2, 22, 76], "Si": [3.8, 3.8, 3.9]}}, "still_changing_in_the_last_cycle": "100 to 250 °C", "at_50_°C_where_the_cycles_give_no_growth": {"left_on_each_nm2": {"SiCl3*": 3.3, "Ru(PF3)2*": 2.6}, "most_limiting_step": "RuH(PF3)2* → RuH(PF3)* + PF3*, in the dose and purge of H2. Its barrier on the bare face is 0.97 eV. Made ten times faster both ways, it raises the growth a few cycles later from 4.1e-05 to 0.00045, the most of 1 tried that pile up no residue. Over the last 20 of 200 more cycles the mean growth is 0.00093 with that haste, and 6.6e-05 without."}}, "RPBE": {"outcomes": {"50 to 650 °C": "no growth of RuSi"}, "°C": [100, 200, 250, 300, 350, 400], "Ru in a cycle": [0, 0, 0, 0, 0, 0, 0], "Si in a cycle": [0, 0, 0, 0, 0, -0.03, -0.1], "Ru from the precursor alone": [0, 0, 0, 0, 0, 0, 0], "still_changing_in_the_last_cycle": "425 °C", "where_the_film_loses_almost_only_Si,_which_can't_last": "325 to 400 °C", "at_400_°C_where_the_cycles_give_no_growth": {"left_on_each_nm2": {}}}, "rev-vdW-DF2, if every adsorbate crowds every other": {"50 °C": "no growth of RuSi, with solid RuP favoured", "75 °C": "no growth of RuSi", "100 °C": "self-limited growth, off the film's composition", "125 to 150 °C": "self-limited growth", "175 °C": "unlimited growth, with solid RuP2 favoured", "200 °C": "unlimited growth, with solid RuP favoured", "225 to 250 °C": "unlimited growth, off the film's composition, with solid RuP favoured", "275 °C": "unlimited growth, with solid RuP favoured; the precursor by itself deposits more if its residues can form Ru2P", "300 to 350 °C": "self-limited growth, with solid RuP2 favoured; the precursor by itself deposits more if its residues can form Ru2P", "375 to 575 °C": "self-limited growth, with solid RuP favoured; the precursor by itself deposits more if its residues can form Ru2P", "600 °C": "growth, with solid RuP favoured; the deposit rises steeply with a longer dose of RuH2(PF3)4, to several layers; the precursor by itself deposits more if its residues can form Ru2P", "625 °C": "growth, off the film's composition, with solid RuP favoured; the deposit rises steeply with a longer dose of RuH2(PF3)4, to several layers; the precursor by itself deposits more if its residues can form Ru2P", "650 °C": "unlimited growth, off the film's composition, with solid RuP favoured; the precursor by itself deposits more if its residues can form Ru2P"}, "rev-vdW-DF2, if a metal atom can join or leave the film with one halogen, as at a kink": {"50 °C": "no growth of RuSi, with solid RuP favoured", "75 to 100 °C": "self-limited growth, off the film's composition, with solid RuP favoured", "125 °C": "self-limited growth", "150 °C": "self-limited growth, off the film's composition", "175 to 200 °C": "unlimited growth, off the film's composition", "225 °C": "unlimited growth, with solid RuP2 favoured", "250 °C": "unlimited growth, with solid RuP favoured", "275 °C": "unlimited growth, with solid RuP2 favoured; a dose converts or removes nearly all of the main solid within reach, so the amounts may depend on that assumed depth; the precursor by itself deposits more if its residues can form Ru2P", "300 to 350 °C": "self-limited growth; a dose converts or removes nearly all of the main solid within reach, so the amounts may depend on that assumed depth; the precursor by itself deposits more if its residues can form Ru2P", "375 to 425 °C": "self-limited growth; the precursor by itself deposits more if its residues can form Ru2P", "450 to 625 °C": "self-limited growth, with solid RuP favoured; the precursor by itself deposits more if its residues can form Ru2P", "650 °C": "growth, with solid RuP favoured; the deposit rises steeply with a longer dose of RuH2(PF3)4, to several layers; the precursor by itself deposits more if its residues can form Ru2P"}}, "one_simulated_cycle": {"about": "Only the largest amounts are given.", "doses": [{"dose": "RuH2(PF3)4", "gases_given_off_less_taken_up": {"PF3(g)": 0.98}, "left_after_its_purge": {"P*": 5.1, "SiCl3*": 1.9, "SiCl2F*": 0.47, "SiClF2*": 0.27, "SiCl2*": 0.23}, "change_in_solids": {}}, {"dose": "SiHCl3", "gases_given_off_less_taken_up": {"SiHCl3(g)": -0.68, "H2(g)": 0.34, "SiCl2(g)": 0.047, "PF3(g)": 0.012, "SiHF3(g)": 0.0096}, "left_after_its_purge": {"P*": 5.1, "SiCl3*": 2.6, "Ru(PF3)2*": 0.47, "SiClF2*": 0.25}, "change_in_solids": {"RuSi(s)": -0.055, "Ru2Si3(s)": 0.031}}, {"dose": "H2", "gases_given_off_less_taken_up": {"HCl(g)": 1.9, "H2(g)": -0.96, "SiHCl3(g)": 0.007}, "left_after_its_purge": {"P*": 5.2, "SiCl3*": 1.9, "SiCl2F*": 0.46, "SiClF2*": 0.26, "SiCl2*": 0.24, "Cl*": 0.056}, "change_in_solids": {"RuSi(s)": 0.27, "Ru2Si3(s)": 0.1}}], "atoms_still_piling_up_in_each_cycle": {"Cl": 0.0083, "P": 0.008}}, "simulated_window_up_to_400_°C": {"r²SCAN+rVV10": "125 to 175 °C", "optB88-vdW": "none", "RPBE": "none", "rev-vdW-DF2, if a metal atom can join or leave the film with one halogen, as at a kink": "125 °C", "caveat": "Within rev-vdW-DF2's window, a long dose of the precursor by itself favours solid RuP. It might go on decomposing on that solid, which the model can't show, so a real window may end far lower.", "solids_within_a_cycle": "The model keeps such atoms on top, for another dose to remove, so a real film may be less pure, or that solid.", "self-limited growth, without the window's other conditions": {"r²SCAN+rVV10": "125 to 200 °C", "RPBE": "none"}}}